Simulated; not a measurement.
{"series": "Core levels of the products of the adsorption of AlMe3 on bare silicides and aluminides", "what_changes": "the compound", "about": "These values are gathered from the members' own records, and the series may have further members that aren't given here. A pair of members is compared in the methods that have both. The methods disagree on it if two put it in opposite orders, each by more than any stated margin, and it's otherwise too close to tell if one is within that margin. Signs are counted likewise. A percentage is null where the mean size is within the margin. Agreement between methods doesn't show that they're right.", "quantities": [{"quantity": "Al 2p3/2 binding energy from the Fermi level, in eV", "methods_and_checks": ["Plane-wave PAW DFT in VASP 6.6.1, as the difference of total energies with and without a core hole, corrected on a surface for the hole's periodic images. Each functional takes the same structure, which r²SCAN+rVV10 in our DFT code relaxed, mostly from a learned potential's proposal. Each element's binding energies are tied to one measured line, so the functionals' agreement on their size shows little, and it's their changes between members that test them. The runs have a frozen core, and on our test molecules r²SCAN's 2p shifts of Al, Si, P and S were on average 6 to 7% larger than all-electron PySCF's, by up to 0.6 eV, and some metals' were off by as large a share or more. A small shift whose initial- and final-state parts nearly cancel can be off by a larger one. A member with unlike atoms of an element gives the sort that its note names. Unless the quantity names an element, that atom can be of another element from one member to the next, as the one that binds comes first. Outside metals each face has its own zero, its vacuum level, so a change of binding energy between faces includes that of their potentials, and spectra wouldn't show it as it stands. Members can differ in their site and coverage, and their own records have the known errors."], "members": [{"member": "bare CoSi₂(111), ending in a Si–Co–Si trilayer", "note": "2p3/2 of Al in CH3Al, bonded to C, and to 3 Si and 3 Co of the surface; its sort is unchecked against measurements", "r²SCAN": 72.6, "RPBE": 72.65, "PBEsol": 72.66}, {"member": "bare NiSi(010), in the setting Pnma, whose b is the shortest axis", "note": "2p3/2 of Al in C2H6Al, bonded to H and 2 C, and to 2 Ni of the surface; its sort is unchecked against measurements", "r²SCAN": 72.35, "RPBE": 72.39, "PBEsol": 72.36}], "agreement": {"margin": 0.1, "all methods": {"on_each_member's_sign": {"agree": 2, "disagree": 0}, "on_each_pair's_order": {"agree": 1, "disagree": 0}}, "RPBE against r²SCAN": {"on_each_member's_sign": {"agree": 2, "disagree": 0}, "on_each_pair's_order": {"agree": 1, "disagree": 0}, "mean_difference": 0.045, "mean_absolute_difference_as_percent_of_the_mean_size": 0.1, "mean_absolute_difference_in_changes_between_members_as_percent_of_their_mean_size": 4.0}, "PBEsol against r²SCAN": {"on_each_member's_sign": {"agree": 2, "disagree": 0}, "on_each_pair's_order": {"agree": 1, "disagree": 0}, "mean_difference": 0.035, "mean_absolute_difference_as_percent_of_the_mean_size": 0.0, "mean_absolute_difference_in_changes_between_members_as_percent_of_their_mean_size": 20.0}}}, {"quantity": "shift from free AlMe3's Al bonded to 3 C, in eV", "methods_and_checks": ["Plane-wave PAW DFT in VASP 6.6.1, as the difference of total energies with and without a core hole, corrected on a surface for the hole's periodic images. Each functional takes the same structure, which r²SCAN+rVV10 in our DFT code relaxed, mostly from a learned potential's proposal. Each element's binding energies are tied to one measured line, so the functionals' agreement on their size shows little, and it's their changes between members that test them. The runs have a frozen core, and on our test molecules r²SCAN's 2p shifts of Al, Si, P and S were on average 6 to 7% larger than all-electron PySCF's, by up to 0.6 eV, and some metals' were off by as large a share or more. A small shift whose initial- and final-state parts nearly cancel can be off by a larger one. A member with unlike atoms of an element gives the sort that its note names. Unless the quantity names an element, that atom can be of another element from one member to the next, as the one that binds comes first. Outside metals each face has its own zero, its vacuum level, so a change of binding energy between faces includes that of their potentials, and spectra wouldn't show it as it stands. Members can differ in their site and coverage, and their own records have the known errors."], "members": [{"member": "bare CoSi₂(111), ending in a Si–Co–Si trilayer", "note": "2p3/2 of Al in CH3Al, bonded to C, and to 3 Si and 3 Co of the surface; counted from free AlMe3's Al bonded to 3 C; its sort is unchecked against measurements", "r²SCAN": -1.45, "RPBE": -1.57, "PBEsol": -1.45}, {"member": "bare NiSi(010), in the setting Pnma, whose b is the shortest axis", "note": "2p3/2 of Al in C2H6Al, bonded to H and 2 C, and to 2 Ni of the surface; counted from free AlMe3's Al bonded to 3 C; its sort is unchecked against measurements", "r²SCAN": -2.28, "RPBE": -2.36, "PBEsol": -2.22}], "agreement": {"margin": 0.1, "all methods": {"on_each_member's_sign": {"agree": 2, "disagree": 0}, "on_each_pair's_order": {"agree": 1, "disagree": 0}}, "RPBE against r²SCAN": {"on_each_member's_sign": {"agree": 2, "disagree": 0}, "on_each_pair's_order": {"agree": 1, "disagree": 0}, "mean_difference": -0.1, "mean_absolute_difference_as_percent_of_the_mean_size": 5.4, "mean_absolute_difference_in_changes_between_members_as_percent_of_their_mean_size": 4.8}, "PBEsol against r²SCAN": {"on_each_member's_sign": {"agree": 2, "disagree": 0}, "on_each_pair's_order": {"agree": 1, "disagree": 0}, "mean_difference": 0.03, "mean_absolute_difference_as_percent_of_the_mean_size": 1.6, "mean_absolute_difference_in_changes_between_members_as_percent_of_their_mean_size": 7.2}}}, {"quantity": "C 1s binding energy from the Fermi level, in eV", "methods_and_checks": ["Plane-wave PAW DFT in VASP 6.6.1, as the difference of total energies with and without a core hole, corrected on a surface for the hole's periodic images. Each functional takes the same structure, which r²SCAN+rVV10 in our DFT code relaxed, mostly from a learned potential's proposal. Each element's binding energies are tied to one measured line, so the functionals' agreement on their size shows little, and it's their changes between members that test them. The runs have a frozen core, and on our test molecules r²SCAN's 2p shifts of Al, Si, P and S were on average 6 to 7% larger than all-electron PySCF's, by up to 0.6 eV, and some metals' were off by as large a share or more. A small shift whose initial- and final-state parts nearly cancel can be off by a larger one. A member with unlike atoms of an element gives the sort that its note names. Unless the quantity names an element, that atom can be of another element from one member to the next, as the one that binds comes first. Outside metals each face has its own zero, its vacuum level, so a change of binding energy between faces includes that of their potentials, and spectra wouldn't show it as it stands. Members can differ in their site and coverage, and their own records have the known errors."], "members": [{"member": "bare CoSi₂(111), ending in a Si–Co–Si trilayer", "note": "1s of C in CH3, bonded to 3 H, and to Si of the surface; its sort is unchecked against measurements", "r²SCAN": 283.34, "RPBE": 283.42, "PBEsol": 283.45}, {"member": "bare NiSi(010), in the setting Pnma, whose b is the shortest axis", "note": "1s of C in C2H6Al, bonded to 2 H and Al, and to Si of the surface; its sort is unchecked against measurements", "r²SCAN": 282.37, "RPBE": 282.47, "PBEsol": 282.58}], "agreement": {"margin": 0.1, "all methods": {"on_each_member's_sign": {"agree": 2, "disagree": 0}, "on_each_pair's_order": {"agree": 1, "disagree": 0}}, "RPBE against r²SCAN": {"on_each_member's_sign": {"agree": 2, "disagree": 0}, "on_each_pair's_order": {"agree": 1, "disagree": 0}, "mean_difference": 0.09, "mean_absolute_difference_as_percent_of_the_mean_size": 0.0, "mean_absolute_difference_in_changes_between_members_as_percent_of_their_mean_size": 2.1}, "PBEsol against r²SCAN": {"on_each_member's_sign": {"agree": 2, "disagree": 0}, "on_each_pair's_order": {"agree": 1, "disagree": 0}, "mean_difference": 0.16, "mean_absolute_difference_as_percent_of_the_mean_size": 0.1, "mean_absolute_difference_in_changes_between_members_as_percent_of_their_mean_size": 10.3}}}, {"quantity": "shift from free AlMe3's C bonded to 3 H and Al, in eV", "methods_and_checks": ["Plane-wave PAW DFT in VASP 6.6.1, as the difference of total energies with and without a core hole, corrected on a surface for the hole's periodic images. Each functional takes the same structure, which r²SCAN+rVV10 in our DFT code relaxed, mostly from a learned potential's proposal. Each element's binding energies are tied to one measured line, so the functionals' agreement on their size shows little, and it's their changes between members that test them. The runs have a frozen core, and on our test molecules r²SCAN's 2p shifts of Al, Si, P and S were on average 6 to 7% larger than all-electron PySCF's, by up to 0.6 eV, and some metals' were off by as large a share or more. A small shift whose initial- and final-state parts nearly cancel can be off by a larger one. A member with unlike atoms of an element gives the sort that its note names. Unless the quantity names an element, that atom can be of another element from one member to the next, as the one that binds comes first. Outside metals each face has its own zero, its vacuum level, so a change of binding energy between faces includes that of their potentials, and spectra wouldn't show it as it stands. Members can differ in their site and coverage, and their own records have the known errors."], "members": [{"member": "bare CoSi₂(111), ending in a Si–Co–Si trilayer", "note": "1s of C in CH3, bonded to 3 H, and to Si of the surface; counted from free AlMe3's C bonded to 3 H and Al; its sort is unchecked against measurements", "r²SCAN": -0.82, "RPBE": -0.96, "PBEsol": -0.89}, {"member": "bare NiSi(010), in the setting Pnma, whose b is the shortest axis", "note": "1s of C in C2H6Al, bonded to 2 H and Al, and to Si of the surface; counted from free AlMe3's C bonded to 3 H and Al; its sort is unchecked against measurements", "r²SCAN": -2.36, "RPBE": -2.44, "PBEsol": -2.24}], "agreement": {"margin": 0.1, "all methods": {"on_each_member's_sign": {"agree": 2, "disagree": 0}, "on_each_pair's_order": {"agree": 1, "disagree": 0}}, "RPBE against r²SCAN": {"on_each_member's_sign": {"agree": 2, "disagree": 0}, "on_each_pair's_order": {"agree": 1, "disagree": 0}, "mean_difference": -0.11, "mean_absolute_difference_as_percent_of_the_mean_size": 6.9, "mean_absolute_difference_in_changes_between_members_as_percent_of_their_mean_size": 3.9}, "PBEsol against r²SCAN": {"on_each_member's_sign": {"agree": 2, "disagree": 0}, "on_each_pair's_order": {"agree": 1, "disagree": 0}, "mean_difference": 0.025, "mean_absolute_difference_as_percent_of_the_mean_size": 6.0, "mean_absolute_difference_in_changes_between_members_as_percent_of_their_mean_size": 12.3}}}, {"quantity": "shift from the substrate's own line, of a surface atom that the species has changed, in eV", "methods_and_checks": ["Plane-wave PAW DFT in VASP 6.6.1, as the difference of total energies with and without a core hole, corrected on a surface for the hole's periodic images. Each functional takes the same structure, which r²SCAN+rVV10 in our DFT code relaxed, mostly from a learned potential's proposal. Each element's binding energies are tied to one measured line, so the functionals' agreement on their size shows little, and it's their changes between members that test them. The runs have a frozen core, and on our test molecules r²SCAN's 2p shifts of Al, Si, P and S were on average 6 to 7% larger than all-electron PySCF's, by up to 0.6 eV, and some metals' were off by as large a share or more. A small shift whose initial- and final-state parts nearly cancel can be off by a larger one. A member with unlike atoms of an element gives the sort that its note names. Unless the quantity names an element, that atom can be of another element from one member to the next, as the one that binds comes first. Outside metals each face has its own zero, its vacuum level, so a change of binding energy between faces includes that of their potentials, and spectra wouldn't show it as it stands. Members can differ in their site and coverage, and their own records have the known errors."], "members": [{"member": "bare CoSi₂(111), ending in a Si–Co–Si trilayer", "note": "2p3/2 of surface Co bonded to 7 Si, and to Al of the species; its sort is unchecked against measurements", "r²SCAN": -0.32, "RPBE": -0.32, "PBEsol": -0.31}, {"member": "bare NiSi(010), in the setting Pnma, whose b is the shortest axis", "note": "2p3/2 of surface Ni bonded to H and 4 Si, and to Al of the species; its sort is unchecked against measurements", "r²SCAN": -0.39, "RPBE": -0.39, "PBEsol": -0.39}], "agreement": {"margin": 0.1, "all methods": {"on_each_member's_sign": {"agree": 2, "disagree": 0}, "on_each_pair's_order": {"agree": 0, "disagree": 0, "too_close_to_tell": 1}}, "RPBE against r²SCAN": {"on_each_member's_sign": {"agree": 2, "disagree": 0}, "on_each_pair's_order": {"agree": 0, "disagree": 0, "too_close_to_tell": 1}, "mean_difference": 0.0, "mean_absolute_difference_as_percent_of_the_mean_size": 0.0, "mean_absolute_difference_in_changes_between_members_as_percent_of_their_mean_size": null}, "PBEsol against r²SCAN": {"on_each_member's_sign": {"agree": 2, "disagree": 0}, "on_each_pair's_order": {"agree": 0, "disagree": 0, "too_close_to_tell": 1}, "mean_difference": 0.005, "mean_absolute_difference_as_percent_of_the_mean_size": 1.4, "mean_absolute_difference_in_changes_between_members_as_percent_of_their_mean_size": null}}}]}